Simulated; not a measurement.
{"material": "amorphous Si₉₅Ta₅ oxynitride with 25% N", "family": "silicate, aluminate and oxynitride glasses", "design": {"Al": 0, "Mg": 0, "Sr": 0, "La": 0, "Y": 0, "Sc": 0, "Ta": 5, "Ti": 0, "nitrogen": 25}, "nominal_atomic_percent": {"Si": 33.93, "Ta": 1.79, "O": 48.21, "N": 16.07}, "method": "A learned potential (a NEP fitted to r²SCAN) cooled 16 melts of about 402 atoms from 4220 K at 7 K/ps in LAMMPS. Anions were kept from pairing in the melts, and any percentage of N in the name is of the anions. The densities and neighbours are the potential's, at 300 K, over the 16 that stayed amorphous. The mean coordination counts the anions around a cation, which lie within 2.1 Å of Si and 2.6 Å of Ta, or 0.1 Å more for nitrogen. The neighbours are counted in the same way. The rest are means over small cells, which the potential quenched faster. r²SCAN in the DFT code relaxed the atoms without spin, in a cell whose volume the potential had set, and HSE06 was run on the result. A gap lies between a cell's highest filled and lowest empty levels at Γ, so tail and defect states count. The formation energy is from the elements' crystals and O₂ and N₂ molecules, with no correction. The quench is many orders of magnitude faster than any real melt's, and the glass has no hydrogen or pores, so a deposited film may be denser or lighter. This composition may crystallise, unmix or lose nitrogen when it is really melted.", "check_against_measurements": {"summary": "This method's density was compared with 56 measurements on bulk silicate, aluminate and oxynitride glasses, of which 23 were new after the potential's last refit. It was 4% low on average and 11% low at worst, in the only glass with Ta, and a change between two glasses was off by 3.7% (root mean square). Only one glass had Ti, and every one with nitrogen also had Mg, Sr, Sc, Y or La. The number density is the same quantity over the known mean mass, so it has the same errors. No deposited film was compared, and nor was any gap, formation energy or coordination number.", "properties": {"density": {"bar": "met", "least_change_taken_as_resolved": "8%"}, "number density": {"bar": "met", "least_change_taken_as_resolved": "8%"}}}, "density_g_per_cm3": {"mean": 2.771, "standard_error": 0.015}, "atoms_per_nm3": {"mean": 73.414, "standard_error": 0.387}, "mean_coordination": {"mean": 4.043, "standard_error": 0.003}, "formation_energy_ev_per_atom": {"mean": -2.349, "standard_error": 0.014}, "r2scan_gap_ev": {"mean": 3.008, "standard_error": 0.248}, "hse06_gap_ev": {"mean": 3.998, "standard_error": 0.26}, "each_glass_density_g_per_cm3": [2.727, 2.761, 2.823, 2.708, 2.797, 2.725, 2.757, 2.865, 2.859, 2.78, 2.791, 2.633, 2.777, 2.822, 2.715, 2.798], "neighbours": {"Si": {"O": {"number": 2.733, "distance_angstrom": 1.631}, "N": {"number": 1.264, "distance_angstrom": 1.737}}, "Ta": {"O": {"number": 2.574, "distance_angstrom": 1.986}, "N": {"number": 2.339, "distance_angstrom": 2.022}}}, "small_cells": {"asked": 6, "relaxed": 6, "with_hse06": 6, "whose_relaxation_ended_early": 0, "with_crystalline_order": 0}, "run_times": ["a learned potential's quench at 7 K/ps in LAMMPS, 4 melts to a run, 4 runs (401 to 403 atoms): 3,527 to 4,982 s each on 4 vCPUs (AMD EPYC, Intel Xeon).", "a learned potential's quench of 6 small cells in LAMMPS (81 atoms): 281 s on 4 vCPUs (AMD EPYC).", "r²SCAN relaxation, 6 runs (76 to 84 atoms): 16 to 146 s each on 16 vCPUs (AMD EPYC, Intel Xeon).", "r²SCAN single point, 6 runs (76 to 84 atoms): 5 to 16 s each on 16 vCPUs (AMD EPYC, Intel Xeon).", "HSE06 single point, 6 runs (76 to 84 atoms): 12 to 53 s each on 16 vCPUs (AMD EPYC, Intel Xeon)."]}